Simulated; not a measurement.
{"formula": "RuAs2", "space_group": "Pnnm", "property": "orbital make-up of the electronic states", "method": {"name": "r²SCAN, with Löwdin's projections of the states", "program": "our DFT code", "known_error": "In our tests on 61 crystals, our DFT code and VASP agreed within 0.05 eV on a centre and 1 point on a share nine times in ten, but another choice of orbitals often changes a share by 10 to 60% of itself, and typically moves a centre by 0.1 eV, or by 0.3 for an early metal's d and 0.7 for a metal's p."}, "notes": ["Our DFT code projects the states on free atoms' orbitals, made orthogonal by Löwdin's method, and our own script averages over energy, so counts and shares are approximate.", "A shell's centre is the mean energy of the middle 80% of its filled states, over all its element's atoms, and its marks are the means around their 10% and 90% points. Its count includes its share of the bonds, so a formally empty shell has one too.", "Energies are from the valence-band top, and states are counted down to −12 eV, or −17 for As 4s and As 4p. A shell may have gaps between its marks, so its centre is a mean and needn't be a level. Weight in a distant band can pull a mark far out, and the centre too.", "The shares of the highest filled and the lowest empty state are means over any states that are degenerate with them. Those within 0.3 eV can differ, since a flatter band nearby can outweigh that state.", "The rest of the states lies in shells that aren't named, such as most elements' outer s, or in no orbital, as between the atoms. Most metals' empty p shells aren't projected on, so their neighbours' counts and shares take in part of that weight."], "structure": {"cell": {"a": 5.435, "b": 6.202, "c": 3.001}, "sites": [["Ru", "2a", 0, 0, 0], ["As", "4g", 0.1708, 0.3667, 0]], "relaxed_in": "r²SCAN", "starting_structure": "a measured one from the Crystallography Open Database"}, "values": {"filled_shells": {"Ru 4d": {"electrons_per_atom": 7.4, "centre_eV": -2.3, "lower_mark_eV": -5.3, "upper_mark_eV": -0.6}, "As 4s": {"electrons_per_atom": 1.6, "centre_eV": -10.83, "lower_mark_eV": -13.0, "upper_mark_eV": -5.9}, "As 4p": {"electrons_per_atom": 3.3, "centre_eV": -3.33, "lower_mark_eV": -7.1, "upper_mark_eV": -0.7}}, "shares_within_0.3_eV_of_the_valence_band_top_percent": {"Ru 4d": 49, "As 4p": 47, "As 4s": 2, "the rest": 3}, "shares_within_0.3_eV_of_the_conduction_band_bottom_percent": {"Ru 4d": 60, "As 4p": 36, "As 4s": 3, "the rest": 1}, "shares_of_the_highest_filled_state_percent": {"As 4p": 74, "Ru 4d": 21, "As 4s": 1, "the rest": 4}, "shares_of_the_lowest_empty_state_percent": {"Ru 4d": 63, "As 4p": 35, "As 4s": 1, "the rest": 1}}, "ground_state": {"method": "r²SCAN", "program": "our DFT code", "energy_above_hull_meV_per_atom": 0, "magnetic_order": "none"}, "notes_on_the_results": {"notes": ["The remaining notes are on the crystal's structure and ground state.", "At its size, the gap in r²SCAN is typically 20 to 40% too narrow, by our tests, and can be under half the real one."]}, "run_times": {"this_property": ["Our DFT code, r²SCAN single point with density of states (6 atoms, 300 k-points, 1,620-point k-mesh for the density of states): 7 s on 16 vCPUs (AMD EPYC)."]}}